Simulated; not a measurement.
{"formula": "CsMg2Hg2As3", "space_group": "P-4m2", "property": "refractive index and optical absorption", "method": {"name": "r²SCAN+rVV10 by independent particles, moved to HSE06's gap, without excitons, local fields, phonons or spin–orbit coupling", "program": "dft", "known_error": "In our tests on 54 crystals with direct gaps over 1.2 eV, it missed the refractive index measured below the gap by 3% on average, while Abbe numbers were about a quarter too high, and absorption near the edge was often only half the measured."}, "notes": ["The remaining notes are on the crystal's structure and ground state.", "Without spin–orbit coupling, a narrow gap in r²SCAN+rVV10 of a compound of Sb, Te, Hg or Tl can be too wide as well as too narrow."], "caution": "Some of these results are doubtful; see the notes after them.", "values": {"refractive_index_at_long_wavelengths": 3.32, "electronic_permittivity": 11.0, "refractive_index_at_589_nm": 3.55, "refractive_index_at_589_nm_by_polarisation": {"across c": 3.49, "along c": 3.72}, "birefringence_at_long_wavelengths": 0.097, "birefringence_at_589_nm": 0.224, "abbe_number": null, "onset_of_direct_absorption_at_1_per_μm_eV": 0.93, "onset_above_band_gap_eV": 0.04, "onset_of_direct_absorption_at_10_per_μm_eV": 1.86, "direct_absorption_at_589_nm_per_μm": 22, "efficiency_of_an_ideal_solar_cell_0.5_μm_thick_by_direct_absorption_percent": 28.1}, "structure": {"cell": {"a": 4.459, "c": 10.755}, "sites": [["Cs", "1a", 0, 0, 0], ["Mg", "2g", 0, 0.5, 0.3434], ["Hg", "2g", 0, 0.5, 0.6684], ["As", "1d", 0, 0, 0.5], ["As", "2f", 0.5, 0.5, 0.201]], "relaxed_in": "r²SCAN+rVV10", "starting_structure": "a calculated one from the Open Quantum Materials Database"}, "ground_state": {"method": "r²SCAN+rVV10", "program": "dft", "energy_above_hull_meV_per_atom": 58, "magnetic_order": "none"}, "notes_on_the_results": {"notes": ["Every transition is moved up by 0.29 eV, which makes the least direct gap 0.89 eV, as in HSE06. That is also its band gap.", "The transition across r²SCAN+rVV10's least direct gap, at Γ, is allowed: its Kane energy 2|p|²/m is 6.50 eV, as a mean over polarisations. That is summed over the 3 transitions within about 0.03 eV of the lowest.", "The polarisations' onsets lie close together: their spread, from where one reaches 1 per μm to where all do, is 0.02 eV.", "Up to 8 eV, the mean ε₂, smoothed by 0.1 eV, has a peak of 15 at 3.8 eV.", "Light of 589 nm lies above the direct gap, so the index there is the real part of a complex one, which we haven't tested and which can change fast with the wavelength. The mean index rises by 0.0446 from 656 to 486 nm, for an Abbe number of 57.0, which doesn't count, since the crystal absorbs at or near those wavelengths.", "Sunlight (AM1.5G) offers 52.1 mA/cm² above the band gap of 0.89 eV, of which a film 500 nm thick on a mirror, with no reflection at its front, absorbs 50.4. With only the radiative loss of a perfect absorber with that gap, a film's efficiency would be 28.1%.", "Spin–orbit coupling, which is left out, narrows the least direct gap by 0.08 eV, and may move the onsets by as much.", "The onsets share the error of HSE06's gap. In our tests on 27 semiconductors to which it gave under 1 eV, HSE06 missed the measured gap by 0.2 eV on average."]}, "run_times": {"this_property": ["HSE06 single point with band energies (8 atoms, 72 k-points, bands at 1 k-point): 27 s on 16 vCPUs (Intel Xeon).", "r²SCAN+rVV10 single point with independent-particle optics (8 atoms, 144 k-points, 96 bands, k·p interpolation between the k-points): 25 s on 4 vCPUs (AMD EPYC).", "r²SCAN+rVV10 single point with independent-particle optics (8 atoms, 144 k-points, 1 k-point for the optics, 13 empty bands): 15 s on 4 vCPUs (AMD EPYC).", "Together these used 9.9 vCPU-minutes."]}}